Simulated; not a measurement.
{"property": "migration barrier of a dopant or an impurity", "host": "GaN", "host_structure": "wurtzite", "guest": "Zr", "defect": "interstitial Zr", "charge": 4, "unpaired_electrons": 0, "choice_of_charge": "A rough first look in r²SCAN tried the charges +4, +3 and +2. This one was taken as the lowest of those over part of the gap. It needn't be the stable one at a given Fermi level.", "definition": "The highest point of the lowest path that was found on which the guest can travel without end in at least one direction, counted from the defect's lowest form (a form is a relaxed local minimum), at a fixed charge and spin. As for diffusion in equilibrium, the path needn't pass through that form, though a guest that starts there has to get out of it first. The guest may take a host atom's site while that atom stays beside it (within 3.3 Å for the lowest form, unless the path has a lower one, and about 4.7 Å on the way, or 0.3 Å more in the larger cell). It leaves out the energy to form the defect, and any trapping at others.", "method": "Plane-wave PAW DFT in our DFT code, on the host's r²SCAN lattice, with the supercell fixed and all atoms free. Forms were relaxed from many starts and joined by climbing-image elastic bands, in r²SCAN at 420 eV, in 96 sites with one mean-value k-point. The search then went on from its low forms and hops in 300 sites with one mean-value k-point. In all it took 163 relaxations and 114 bands in r²SCAN. r²SCAN's barrier is from single points on the deciding structures, at 520 eV with 2×2×2 k-points. HSE06's adds to each of those the change from r²SCAN to HSE06 in the 96-site cell, where both relaxed the forms and the bands. HSE06 had no search of its own. The barrier has no spin polarisation. Single points at 420 eV, with the searches' k-points, then tested the lowest form and the highest saddle against r²SCAN's triplet and, if that lay under 2.5 eV above, against a start with opposite spins. Warnings about magnetism can come from those. A charged cell has a uniform background, and no correction, which would nearly cancel in a barrier. There is no zero-point, thermal, spin–orbit or added dispersion term.", "known_errors": "Against measured barriers of interstitials, r²SCAN missed 13 in covalent semiconductors, mostly silicon, by 0.11 eV on average (at worst 0.75 too low); 5 of H, Li and He in TiO₂, SnO₂ and In₂O₃ by 0.42 eV on average (at worst 1.15 too low); and 10 loosely measured ones, most in nitrides, by 0.43 eV on average (at worst 1.15 too low). HSE06 did about as well. None was of a halogen or in HfO₂, ZrO₂ or Al₂O₃, and a measured barrier can include trapping or be along a harder direction. The search can miss a lower form or path. A second one, with other random starts and twice the effort, moved 3 of 97 barriers by over 0.1 eV. VASP, on the same structures, came within 0.02 eV of 18 r²SCAN barriers of closed-shell defects in hosts with a gap, on average, and 0.11 at worst.", "doubts": ["Some of these results are doubtful; see the notes after them."], "migration_barrier_eV": {"r2SCAN": 1.36, "HSE06": 1.5}, "r2SCAN_barrier_is_for_travel": "within the (0 0 1) plane", "directions": {"about": "These are r²SCAN's as relaxed, and those by extent count from form A. Directions and planes are in the conventional cell, and stand for their equivalents, which together may span more dimensions than one path does. All but the lowest had a lighter search, and so are upper bounds.", "r2SCAN_barriers_by_extent_of_travel_eV": {"within the (0 0 1) plane": 1.36, "in all three dimensions": 2.09}}, "path": {"about": "Structures and energies here are r²SCAN's as relaxed, before the final single points, and energies count from form A. A letter stands for all of a form's copies by symmetry, and a hop may be taken either way. Up to five of the lowest forms are listed, with those on the path. Other atoms than those named may lie well off their sites.", "forms": {"A": {"r2SCAN_energy_eV": 0.0, "is": "Zr between the sites. Nearest to the guest are 5 N at 1.95 to 2.30 Å."}, "B": {"r2SCAN_energy_eV": 0.12, "is": "Zr between the sites. Nearest to the guest are 4 N at 2.01 to 2.27 Å."}, "C": {"r2SCAN_energy_eV": 0.34, "is": "Zr on a site of Ga, with a displaced Ga atom 3.1 Å from it. Nearest to the guest are 4 N at 2.03 to 2.08 Å."}, "D": {"r2SCAN_energy_eV": 0.49, "is": "Zr 0.5 Å from a site of Ga, with a displaced Ga atom 2.7 Å from it. Nearest to the guest are 3 N at 1.98 to 2.06 Å and 1 N at 2.31 Å."}, "E": {"r2SCAN_energy_eV": 0.51, "is": "Zr on a site of Ga, with a displaced Ga atom 2.8 Å from it. Nearest to the guest are 4 N at 2.01 to 2.09 Å."}}, "hops": [{"hop": 1, "between": ["A", "C"], "largest_moves": "Ga by 2.5 Å, Zr by 1.8 Å and Ga by 1.1 Å", "r2SCAN_energies_along_it_eV": [0.0, 0.68, 1.23, 1.36, 0.71, 0.56, 0.33], "is_the_highest": true}, {"hop": 2, "between": ["A", "B"], "largest_moves": "Ga by 0.7 Å", "r2SCAN_energies_along_it_eV": [0.0, 0.04, 0.12, 0.13, 0.12]}], "a_sequence_of_hops_that_repeats": [1, 1, 2, 2], "at_the_highest_saddle": "Nearest to the guest are 3 N at 1.99 to 2.13 Å."}, "r2SCAN_as_relaxed_by_sites_in_the_supercell_eV": {"96": 1.42, "300": 1.36, "96, for the larger cell's form and saddle": 1.42}, "structures": {"about": "The cells are the host's r²SCAN ones. The atoms are those within 4.5 Å of the guest, in Å from it, as r²SCAN relaxed them. The saddle needn't lie beside the lowest form.", "space_group": "P6_3mc (186)", "conventional_cell_ang": [[3.183, 0.0, 0.0], [-1.591, 2.757, 0.0], [0.0, 0.0, 5.183]], "supercell_ang": [[0.0, 0.0, 15.55], [15.915, 0.0, 0.0], [-7.957, 13.783, 0.0]], "lowest_form": ["Zr 0.00 0.00 0.00", "N 1.32 -0.76 1.21", "N -1.78 -0.76 0.92", "N -0.23 1.93 0.91", "N -0.30 -1.61 -1.61", "N 1.25 1.06 -1.61", "Ga -0.35 2.25 -1.19", "Ga -2.13 -0.82 -1.19", "Ga 1.49 -0.86 -2.00", "Ga -0.28 -1.89 1.86", "Ga 1.50 1.19 1.86", "N -1.86 1.07 -1.61", "Ga -1.96 1.13 1.71", "Ga -0.27 -3.54 -0.96", "Ga 2.93 2.00 -0.96", "N -0.26 -3.56 0.99", "N 2.95 2.01 0.99", "Ga 2.98 -1.72 1.67", "N 3.05 -1.76 -1.74", "N 1.34 1.09 3.71", "N -0.27 -1.70 3.71", "Ga -0.38 -1.74 -3.69", "Ga 1.32 1.20 -3.69", "N -3.46 2.00 0.97", "Ga -3.50 2.02 -0.98", "N -1.85 1.07 3.60", "Ga -3.48 -1.71 1.62", "Ga -0.26 3.87 1.62", "Ga -1.90 1.10 -3.62", "N 1.34 -0.77 -4.05", "N -0.28 3.99 -1.69", "N -3.60 -1.76 -1.69"], "highest_saddle": ["Zr 0.00 0.00 0.00", "N 0.77 0.52 1.76", "N 0.74 -1.51 -1.09", "N -0.97 1.53 -1.11", "Ga -0.91 -2.48 -0.48", "N -0.79 -2.15 1.47", "Ga -2.69 0.52 -0.45", "N -2.34 0.52 1.47", "Ga 0.72 2.16 -1.69", "Ga 0.83 -1.41 2.34", "N -2.38 -1.30 -1.06", "Ga -0.86 1.51 2.33", "N 2.30 1.45 -1.05", "Ga 2.38 -2.31 -0.40", "Ga 0.75 -1.36 -3.04", "Ga -2.43 -1.33 2.19", "Ga -1.03 3.41 -0.28", "Ga 2.40 1.45 2.26", "N 2.36 -2.25 1.55", "N 0.73 0.56 -3.57", "Ga -1.03 1.42 -3.28", "N -0.85 3.30 1.60", "Ga 3.92 0.47 -0.40", "Ga -2.46 -1.36 -3.04", "Ga 2.50 3.32 -0.27", "N 0.73 4.04 -1.09", "N 3.93 0.51 1.54", "Ga 2.50 1.39 -3.17", "N 3.92 -1.34 -1.06", "N 2.36 3.28 1.61", "N -0.85 -2.25 -3.65", "N -0.86 -4.22 -1.10", "N 0.76 -1.34 4.22"]}, "notes_on_the_results": {"doubts": ["In r²SCAN a form with the displaced host atom further from the guest, or the host further rearranged, lies up to 0.2 eV below the lowest compact form. It isn't the zero here, so the barrier may be too low by that much, or the defect may break up before it travels."]}, "warnings_in_any_run_including_those_set_aside": {"cutoff_below_recommended": "The cutoff of 420 eV is below the recommended 500 eV.", "lost_moment": "An atom or the cell lost its initial magnetic moment.", "changed_orbitals": "An atom's p, d or f electrons moved to other orbitals or atoms between two SCF runs.", "neb_end_point": "The last end point is at least 0.118 eV higher than another geometry on the same side of the energy maximum, so the barrier from this end point is underestimated."}, "run_times": ["a first look at one charge, with several r²SCAN relaxations side by side, in our DFT code (97 atoms): 309 s on 16 vCPUs (AMD EPYC).", "a stretch of the search, which is many r²SCAN relaxations and elastic bands, in our DFT code, 5 runs (97 to 301 atoms): 158 to 6,344 s each on 16 vCPUs (AMD EPYC).", "r²SCAN single point, in our DFT code, 2 runs (97 atoms): 21 to 30 s each on 16 vCPUs (AMD EPYC).", "r²SCAN single point, at the higher cutoff and on the finer mesh, in our DFT code, 4 runs (301 atoms): 424 to 457 s each on 16 vCPUs (AMD EPYC).", "relaxations in r²SCAN and then in HSE06, in our DFT code, 2 runs (97 atoms): 103 to 131 s each on 16 vCPUs (AMD EPYC).", "elastic bands in r²SCAN and then in HSE06, with their ends' relaxations, in our DFT code, 2 runs (97 atoms): 463 to 675 s each on 16 vCPUs (AMD EPYC).", "HSE06 single point, in our DFT code (97 atoms): 77 s on 16 vCPUs (AMD EPYC).", "r²SCAN single points that test a closed shell against spin-polarised states, in our DFT code, 3 runs (97 to 301 atoms): 57 to 671 s each on 16 vCPUs (AMD EPYC)."]}